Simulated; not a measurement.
{"series": "Loss of C2Me2 from M(C2Me2)(CO)5 as a neutral molecule, in the gas", "what_changes": "the central atom, M", "about": "These values are gathered from the members' own records, and the series may have further members that aren't given here. A pair of members is compared in the methods that have both. The methods disagree on it if two put it in opposite orders, each by more than any stated margin, and it's otherwise too close to tell if one is within that margin. Signs are counted likewise. A percentage is null where the mean size is within the margin. Agreement between methods doesn't show that they're right.", "quantities": [{"quantity": "the reaction's enthalpy at 298 K, in kJ/mol", "methods_and_checks": ["Single points, in Gaussian bases, on PBE0-D3(BJ) structures, with shared vibrational and spin–orbit terms. CCSD(T) is in a triple-zeta basis, with MP2's correction to quadruple zeta. A member may never have been made. The check that follows covers only the members that are marked as within it. On 25 measured binding enthalpies of neutral ligands (mostly CO on transition metals, and amines and ethers on group 13), ωB97M-V is off by a mean of 13 kJ/mol (12%), and misses the marks that were set beforehand."], "members": [{"member": "Cr(C2Me2)(CO)5", "note": "It's within the check. The DFT code warned of Cr(C2Me2)(CO)5 in CCSD(T) (failed full ci check), so that method's value is less sure. ", "ωB97M-V": 96.2, "PBE0-D3(BJ)": 103.3, "r²SCAN-D4": 105.5, "ωB97M(2)": 119.5, "CCSD(T)": 109.7}, {"member": "Mo(C2Me2)(CO)5", "note": "It's within the check.", "ωB97M-V": 107.5, "PBE0-D3(BJ)": 107.1, "r²SCAN-D4": 108.8, "ωB97M(2)": 118.5, "CCSD(T)": 114.3}, {"member": "W(C2Me2)(CO)5", "note": "It's within the check.", "ωB97M-V": 131.3, "PBE0-D3(BJ)": 130.9, "r²SCAN-D4": 129.4, "ωB97M(2)": 141.3, "CCSD(T)": 132.1}], "agreement": {"margin": 4.0, "all methods": {"on_each_member's_sign": {"agree": 3, "disagree": 0}, "on_each_pair's_order": {"agree": 2, "disagree": 0, "too_close_to_tell": 1}}, "PBE0-D3(BJ) against ωB97M-V": {"on_each_member's_sign": {"agree": 3, "disagree": 0}, "on_each_pair's_order": {"agree": 2, "disagree": 0, "too_close_to_tell": 1}, "mean_difference": 2.1, "mean_absolute_difference_as_percent_of_the_mean_size": 2.4, "mean_absolute_difference_in_changes_between_members_as_percent_of_their_mean_size": 21.4}, "r²SCAN-D4 against ωB97M-V": {"on_each_member's_sign": {"agree": 3, "disagree": 0}, "on_each_pair's_order": {"agree": 2, "disagree": 0, "too_close_to_tell": 1}, "mean_difference": 2.9, "mean_absolute_difference_as_percent_of_the_mean_size": 3.7, "mean_absolute_difference_in_changes_between_members_as_percent_of_their_mean_size": 31.9}, "ωB97M(2) against ωB97M-V": {"on_each_member's_sign": {"agree": 3, "disagree": 0}, "on_each_pair's_order": {"agree": 2, "disagree": 0, "too_close_to_tell": 1}, "mean_difference": 14.8, "mean_absolute_difference_as_percent_of_the_mean_size": 13.2, "mean_absolute_difference_in_changes_between_members_as_percent_of_their_mean_size": 37.9}, "CCSD(T) against ωB97M-V": {"on_each_member's_sign": {"agree": 3, "disagree": 0}, "on_each_pair's_order": {"agree": 3, "disagree": 0}, "mean_difference": 7.03, "mean_absolute_difference_as_percent_of_the_mean_size": 6.3, "mean_absolute_difference_in_changes_between_members_as_percent_of_their_mean_size": 36.2}}}]}